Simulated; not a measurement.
{"formula": "Rb2HPO3", "space_group": "Pnma", "property": "relaxed structure and formation energy", "method": {"name": "r²SCAN", "program": "dft", "known_error": "On oxides and halides in our tests, it missed measured formation enthalpies by 0.07 eV per atom and volumes by 1% on average. Its competing phases and elements may have used any of our builds. Put on one zero, their energies agreed within 0.13 meV per atom in nine of ten, but about one magnetic run in fifty ended in another state."}, "notes": ["A learned potential took the relaxation's first steps, and DFT finished it. No distortion of lower symmetry was looked for, except any that an order of spins or orbitals brings, so the crystal may be unstable against one.", "The hull is built from a list of measured and predicted phases of these elements, in the same method. Most of those were relaxed by a learned potential and then loosely by DFT, which in a few left the potential's cell as it was.", "A label such as Rb1 counts that element's sites, in the structure's order.", "The formation energy is relative to bcc Rb, H₂ molecules, black P (measured enthalpies usually start from red P or else from white P, which lies higher) and O₂ molecules.", "Our list of phases has no other structure of this formula, so none was compared.", "The gap in r²SCAN is typically 20 to 30% too narrow, by our tests."], "values": {"formation_energy_eV_per_atom": -2.026, "energy_above_hull_meV_per_atom": 0, "cohesive_energy_eV_per_atom": 4.27, "band_gap_eV": 5.75, "gap_is_direct": true, "least_direct_gap_eV": 5.75, "density_g_per_cm3": 3.3, "volume_Å3_per_atom": 18.04, "magnetic_order": "none", "dimensions_of_bonding": 3, "is_polar": false, "nearest_neighbours_Å": {"H–P": 1.44, "P–O": 1.52, "Rb–O": 2.82, "Rb–H": 2.97}, "neighbours": {"Rb1": "6 O at 2.82 to 2.95 Å and 1 H at 3.00 Å", "Rb2": "1 H at 2.97 Å and 9 O at 3.08 to 3.47 Å", "H": "1 P at 1.44 Å and 2 Rb at 2.97 and 3.00 Å", "P": "1 H at 1.44 Å and 3 O at 1.52 Å", "O1": "1 P at 1.52 Å and 5 Rb at 2.86 to 3.10 Å", "O2": "1 P at 1.52 Å and 5 Rb at 2.82 to 3.47 Å"}, "shortest_distances_of_other_pairs_Å": {"Rb–P": 3.4, "Rb–Rb": 3.92}, "lowest_mixture_of_other_formulas": [{"formula": "Rb4P2O7", "space_group": "P6_3/mmc", "share_of_atoms": 0.489, "formation_energy_eV_per_atom": -2.411, "structure_is_by_analogy": true}, {"formula": "Rb3PO4", "space_group": "Pnma", "share_of_atoms": 0.331, "formation_energy_eV_per_atom": -2.357, "structure_is_from": "the Materials Project"}, {"formula": "H2", "share_of_atoms": 0.143}, {"formula": "Rb3P7", "space_group": "P4_1", "share_of_atoms": 0.038, "formation_energy_eV_per_atom": -0.522, "structure_is_by_analogy": true}], "energy_above_that_mixture_meV_per_atom": -48}, "structure": {"cell": {"a": 7.779, "b": 6.161, "c": 10.543}, "sites": [["Rb", "4c", 0.0122, 0.25, 0.2248], ["Rb", "4c", 0.1634, 0.25, 0.5794], ["H", "4c", 0.0437, 0.25, 0.9414], ["P", "4c", 0.2261, 0.25, 0.9187], ["O", "4c", 0.3082, 0.25, 0.05], ["O", "8d", 0.2391, 0.5433, 0.3442]], "relaxed_in": "r²SCAN", "before_relaxation": {"source": "a guess, made by putting other elements into another crystal's structure, and relaxing or resizing it with learned potentials", "space_group": "Pnma", "cell": {"a": 7.776, "b": 6.134, "c": 10.509}, "sites": [["Rb", "4c", 0.0067, 0.25, 0.2242], ["Rb", "4c", 0.1596, 0.25, 0.5803], ["H", "4c", 0.0429, 0.25, 0.9361], ["P", "4c", 0.2262, 0.25, 0.9193], ["O", "4c", 0.3015, 0.25, 0.0534], ["O", "8d", 0.2336, 0.5424, 0.3455]]}}, "notes_on_the_results": {"notes": ["The relaxed crystal is itself among the listed phases, one built by analogy with a form of Rb₂PO₃F.", "No moments survive from a start with parallel spins.", "The band gap is direct, at a point near k = (0.29, 0, 0). The valence bands are as high at Γ, to within 0.01 eV. Here k is in the reciprocal axes of the conventional cell."]}, "run_times": {"relaxation_and_ground_state": ["The learned potential PET-MAD, first guess at the structure, which DFT may not use (28 atoms): 11 s on 4 vCPUs (AMD EPYC).", "r²SCAN single point (28 atoms, 24 k-points, spin-polarised): 21 s on 4 vCPUs (AMD EPYC).", "r²SCAN single point (28 atoms, 72 k-points): 8 s on 16 vCPUs (AMD EPYC).", "r²SCAN relaxation (28 atoms, 24 k-points, 6 steps): 10 s on 16 vCPUs (AMD EPYC).", "r²SCAN single point with band energies, 2 runs (28 atoms, 24 k-points): 7 s (bands at 12 k-points) and 13 s (bands at 57 k-points) on 16 vCPUs (AMD EPYC).", "Together these used 12 vCPU-minutes."]}}